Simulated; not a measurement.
{"formula": "ThIr2", "space_group": "Fd-3m", "property": "plasma frequency and Fermi velocity", "method": {"name": "r²SCAN", "program": "The DFT code and BoltzTraP2 26.3.1", "known_error": "In our tests on 28 metals, its plasma frequencies missed the measured ones by 13% in the median and were mostly too high, most of all in the magnets Fe and FeSn, at 1.7 and 2.6 times the measured."}, "notes": ["BoltzTraP2 interpolated the bands from 72 irreducible k-points. The sums over the Fermi surface are at 300 K, without spin–orbit coupling. The plasma frequency is Drude's, unscreened. All electrons are taken to have one mean free path λ, which isn't calculated. Correlations that make electrons heavier are left out."], "structure": {"origin_choice": 2, "cell": {"a": 7.676}, "sites": [["Th", "8a", 0.125, 0.125, 0.125], ["Ir", "16d", 0.5, 0.5, 0.5]], "relaxed_in": "r²SCAN", "starting_structure": "a measured one from the Crystallography Open Database"}, "values": {"plasma_frequency_eV": 4.13, "rms_fermi_velocity_1e5_m_per_s": 3.35, "resistivity_times_mean_free_path_1e-16_ohm_m2": 10.4}, "ground_state": {"method": "r²SCAN", "program": "dft", "energy_above_hull_meV_per_atom": 7, "magnetic_order": "none"}, "notes_on_the_results": {"notes": ["On their own k-mesh, these sums have 1.10 states per eV and atom at the Fermi level."]}, "run_times": {"this_property": ["r²SCAN single point with band energies, 3 runs (6 atoms, 432 k-points): from 7 s (bands at 35 k-points) to 18 s (bands at 320 k-points) on 4 vCPUs (AMD EPYC), summing to 33 s.", "BoltzTraP2, band interpolation and Boltzmann transport, 2 runs (6 atoms, 4 bands): 5 s (35 irreducible k-points) and 5 s (72 irreducible k-points) on 4 vCPUs (AMD EPYC).", "Together these used 2.9 vCPU-minutes."]}}